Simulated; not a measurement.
{"formula": "Na5BiO5", "space_group": "C2/m", "property": "electric field gradients and quadrupole couplings", "method": {"name": "r²SCAN", "program": "dft", "known_error": "In our tests on 74 crystals, 83 quadrupole couplings of various elements lay typically 10% from the measured ones, and within 25% four times in five, though small ones can be far off."}, "notes": ["The gradients are for atoms at rest. Vzz is the tensor's principal value of largest size. A coupling is the size of eQVzz/h, for the isotope's tabulated quadrupole moment Q (Stone, IAEA, INDC(NDS)-0833, 2021, and for Bi arXiv:2503.19488). A site's number counts its element's sites in the structure's order. The gradients are calculated with harder PAW data than usual, which can change the gradients at elements other than Bi by about a tenth.", "Spin–orbit coupling is left out, which can move the gradients at and beside Bi. In our tests it moved some heavy elements' by next to nothing, and Bi's in Bi₂Se₃ by over half.", "The remaining notes are on the crystal's structure and ground state.", "The gap in r²SCAN is typically 20 to 30% too narrow, by our tests."], "caution": "Some of these results are doubtful; see the notes after them.", "structure": {"cell": {"a": 10.842, "b": 4.522, "c": 6.501, "beta": 108.67}, "sites": [["Na", "2a", 0, 0, 0], ["Na", "4i", 0.3024, 0, 0.1735], ["Na", "4i", 0.321, 0, 0.6431], ["Bi", "2c", 0, 0, 0.5], ["O", "2d", 0, 0.5, 0.5], ["O", "4i", 0.1383, 0, 0.3378], ["O", "4i", 0.1495, 0, 0.8048]], "relaxed_in": "r²SCAN", "starting_structure": "a calculated one from the Materials Project"}, "values": {"sites": {"Na1": {"Vzz_1e21_V_per_m2": 4.2, "asymmetry": 0.55, "isotope": "23Na", "quadrupole_coupling_size_MHz": 10.6, "highest_NQR_line_MHz": 5.54}, "Na2": {"Vzz_1e21_V_per_m2": -1.75, "asymmetry": 0.86, "isotope": "23Na", "quadrupole_coupling_size_MHz": 4.39, "highest_NQR_line_MHz": 2.45}, "Na3": {"Vzz_1e21_V_per_m2": 1.88, "asymmetry": 0.41, "isotope": "23Na", "quadrupole_coupling_size_MHz": 4.73, "highest_NQR_line_MHz": 2.43}, "Bi": {"Vzz_1e21_V_per_m2": 46.5, "asymmetry": 0.16, "Vzz_axis": "along b (towards a neighbouring O)", "isotope": "209Bi", "quadrupole_coupling_size_MHz": 475, "highest_NQR_line_MHz": 79.0}, "O1": {"Vzz_1e21_V_per_m2": 12.4, "asymmetry": 0.05, "isotope": "17O", "quadrupole_coupling_size_MHz": 7.66, "highest_NQR_line_MHz": 2.3}, "O2": {"Vzz_1e21_V_per_m2": 12.0, "asymmetry": 0.1, "isotope": "17O", "quadrupole_coupling_size_MHz": 7.4, "highest_NQR_line_MHz": 2.22}, "O3": {"Vzz_1e21_V_per_m2": 11.5, "asymmetry": 0.03, "isotope": "17O", "quadrupole_coupling_size_MHz": 7.11, "highest_NQR_line_MHz": 2.13}}}, "ground_state": {"method": "r²SCAN", "program": "dft", "energy_above_hull_meV_per_atom": 0, "magnetic_order": "none"}, "notes_on_the_results": {"notes": ["By Löwdin's projections, Bi's p orbital along the axis of Vzz holds 0.59 electrons, and the two across it 0.60 each on average. These counts move charge from anions to cations, so they compare only between sites with like neighbours, and to about 0.03 electron. In our tests an imbalance of under 0.2 electron followed the gradient poorly.", "Where the asymmetry is near 1, Vzz's sign and axis say little."]}, "run_times": {"this_property": ["r²SCAN single point with electric field gradients (11 atoms, 240 k-points, 800 eV cutoff): 44 s on 4 vCPUs (Intel Xeon).", "r²SCAN single point (11 atoms, 240 k-points): 19 s on 4 vCPUs (Intel Xeon).", "Together these used 4.2 vCPU-minutes."]}}